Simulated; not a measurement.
{"formula": "La3CuSnS7", "space_group": "P6_3", "property": "surface energy and band edges", "of": {"face": "(0 0 0 1)", "terminations": ["half a plane of S, with S at 0.30 Å beneath it as cut", "half a plane of S, with Cu at 1.29 Å beneath it as cut"]}, "method": {"name": "r²SCAN on a slab, with HSE06 for the band edges that are marked so", "program": "dft", "known_error": "We haven't tested such a face's values against measurement."}, "notes": ["The cut leaves half of one plane on each side, and a face that ends in a whole plane can have very different values.", "The cut breaks 11.4 La–S (2.97 to 3.42 Å) and 2.7 Sn–S (2.36 to 2.40 Å) bonds per nm², for the two new faces together.", "The slab's two sides differ, so its energy and stress are their means, and any pair of numbers is in the order of the terminations.", "The slab is bare and stoichiometric. A learned potential (PET-OMat) chose its cut and starting positions, from which r²SCAN relaxed it, with its middle held. A reconstruction may have been missed.", "The values leave out spin–orbit coupling.", "The remaining notes are on the crystal's structure and ground state.", "r²SCAN puts Cu's and Ag's filled d levels too high, so such a compound's gap is typically 0.6 to 1.1 eV too narrow, and can close."], "caution": "Some of these results are doubtful; see the notes after them.", "values": {"mean_surface_energy_J_per_m2": 0.67, "ionisation_energy_eV": null, "electron_affinity_eV": null, "mean_tensile_surface_stress_averaged_over_directions_N_per_m": 0.6, "outer_atoms_move_out_from_slab_middle_A": [{"S": {"least": 0.0, "greatest": 0.35}}, {"S": {"least": -1.0, "greatest": 0.11}}]}, "structure": {"cell": {"a": 10.334, "c": 6.137}, "sites": [["La", "6c", 0.1352, 0.3569, 0], ["Cu", "2a", 0, 0, 0.0492], ["Sn", "2b", "1/3", "2/3", 0.4246], ["S", "2b", "1/3", "2/3", 0.8091], ["S", "6c", 0.0917, 0.5743, 0.2602], ["S", "6c", 0.0962, 0.2489, 0.5345]], "relaxed_in": "r²SCAN", "starting_structure": "a calculated one from the Materials Project", "slab": {"atoms": 144, "thickness_A": 18.4, "surface_cell": {"a": 10.33, "b": 17.9, "gamma": 90.0}}}, "ground_state": {"method": "r²SCAN", "program": "dft", "energy_above_hull_meV_per_atom": 0, "magnetic_order": "none"}, "notes_on_the_results": {"notes": ["Once relaxed, the slab seems to have an electric field inside, which tilts its levels from one face to the other. So its levels are unreliable, and aren't given as values.", "Relaxing forms new S–S bonds of 2.08 Å.", "It moves S atoms by up to 2.3 Å, so the values are of a face that has rearranged, and may no longer end as it was cut.", "Another cut of this face, which the learned potential puts about as low or lower, wasn't calculated to the end or failed a check."]}, "run_times": {"this_property": ["The learned potential PET-OMat, first guess at the structure, which DFT may not use (24 atoms): 8 s on 4 vCPUs (AMD EPYC).", "The learned potential PET-OMat, screening and relaxations of candidate slabs, 4 runs (at most 128 atoms): from 59 s (1 face) to 8.1 min (14 faces) on 16 vCPUs (AMD EPYC), summing to 14 min.", "r²SCAN relaxation in a fixed cell, 8 runs (cell with vacuum): from 27 s (48 atoms, 3 k-points, 5 steps) to 10 min (144 atoms, 6 k-points, 8 steps) on 16 vCPUs (AMD EPYC), summing to 19 min.", "r²SCAN single point, 22 runs: from 16 s (48 atoms, 4 k-points, cell with vacuum) to 8.4 min (96 atoms, 30 k-points, cell with vacuum) on 16 vCPUs (AMD EPYC), summing to 40 min.", "r²SCAN single point, 6 runs: from 16 s (24 atoms, 16 k-points) to 44 s (24 atoms, 40 k-points) on 4 vCPUs (AMD EPYC), summing to 3.2 min.", "r²SCAN single point (144 atoms, 24 k-points, cell with vacuum): 9.4 min on 32 vCPUs (AMD EPYC).", "r²SCAN single point with band energies, 4 runs (bands at 14 k-points, cell with vacuum): from 2.0 min (72 atoms, 8 k-points) to 9.7 min (144 atoms, 6 k-points) on 16 vCPUs (AMD EPYC), summing to 17 min.", "r²SCAN single point with band energies, 2 runs (24 atoms, bands at 1 k-point): 14 s (16 k-points) and 23 s (36 k-points) on 4 vCPUs (AMD EPYC).", "HSE06 single point with band energies (24 atoms, 36 k-points, bands at 3 k-points): 51 s on 32 vCPUs (AMD EPYC).", "HSE06 single point, 4 runs (cell with vacuum): from 61 s (48 atoms, 2 k-points) to 3.8 min (96 atoms, 2 k-points) on 16 vCPUs (AMD EPYC), summing to 7.5 min.", "Together these used 32 vCPU-hours.", "These runs were for 7 cuts of its faces together."]}}